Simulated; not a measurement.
{"formula": "RbLiPuCl5", "space_group": "C2/c", "property": "band gap", "method": {"name": "HSE06, without phonons or spin–orbit coupling", "program": "dft", "known_error": "We have no test on such magnets, and in our tests on four magnetic dioxides of actinides HSE06 missed the measured gap by 0.3 eV on average."}, "notes": ["The least direct gap is taken within one spin.", "Spin–orbit coupling, which is left out, splits a partly filled f shell, and may change this gap markedly.", "Coordinates of k are in the reciprocal axes of the conventional cell.", "The remaining notes are on the crystal's structure and ground state.", "A partly filled 5f shell has several states in r²SCAN, and a calculation can end in one that is up to 0.1 eV per atom above the lowest, with another gap and another ranking of the magnetic orders.", "r²SCAN puts the filled 5f levels of plutonium too high and the empty ones too low, so the real gap may be much wider than r²SCAN's, as it was by 1.5 to 2 eV in our tests of three dioxides.", "r²SCAN+rVV10 can choose the wrong magnetic order, or give one to a crystal that really has none."], "caution": "The crystal's structure or ground state is in some doubt; see the notes after the results.", "values": {"band_gap_eV": 3.51, "gap_type": "indirect, but nearly direct", "valence_top_at": "Γ", "conduction_bottom_at": "zone-boundary point k = (0, 1, 0)", "least_direct_gap_eV": 3.53, "least_direct_gap_at": "zone-boundary point k = (0, 1, 0)", "band_gap_with_spin_orbit_eV": null}, "structure": {"cell": {"a": 8.677, "b": 12.113, "c": 9.863, "beta": 110.84}, "sites": [["Rb", "4e", 0, 0.358, 0.25], ["Li", "4e", 0, 0.6887, 0.25], ["Pu", "4a", 0, 0, 0], ["Cl", "4e", 0, 0.095, 0.25], ["Cl", "8f", 0.1137, 0.2007, 0.6134], ["Cl", "8f", 0.1861, 0.4269, 0.937]], "relaxed_in": "r²SCAN+rVV10", "starting_structure": "a calculated one from the Alexandria database"}, "ground_state": {"method": "r²SCAN+rVV10", "program": "dft", "energy_above_hull_meV_per_atom": 66, "band_gap_eV": 1.03, "band_gap_with_spin_orbit_eV": 0.91, "magnetic_order": "ferromagnetic", "kind_of_order_is_decided_in_this_method": false}, "notes_on_the_results": {"notes": ["Both edges belong to the majority spin.", "HSE06 with spin–orbit coupling isn't set up here for magnets. The change that the coupling makes in r²SCAN+rVV10 would leave a gap of 3.40 eV, but what it does to this partly filled shell there needn't hold in HSE06.", "The remaining notes are on the crystal's structure and ground state.", "The ground state's moments on plutonium are the spins alone, without the orbital moments that spin–orbit coupling brings. The real moments on plutonium, and their order, may be quite different, or they may vanish.", "The magnetic order is undecided, since the lowest states are too close to rank with confidence.", "A run with spin–orbit coupling can settle in several states, so it was started both afresh and from the saved density of a run without the coupling. The start from the density gives the values with the coupling, since it ended 10 meV per Pu atom below the fresh start, which had a gap of 0.76 eV. These starts can't rule out a still lower state. Each run that read the density was on the DFT code, and its time includes a repeat of the run that saved it."]}, "run_times": {"this_property": ["HSE06 single point with band energies, 2 runs (16 atoms, 18 k-points, bands at 4 k-points, spin-polarised): 7.2 to 16 min each on 16 vCPUs (Intel Xeon).", "PBEsol+U single point, 2 runs (16 atoms, 9 k-points, spin-polarised): 8 to 47 s each on 4 vCPUs.", "PBEsol+U search for the lowest filling of the orbitals (16 atoms, 9 k-points, spin-polarised, light settings): 50 s on 4 vCPUs (AMD EPYC).", "Together these used 6.2 vCPU-hours."]}}